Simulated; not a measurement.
{"formula": "TlOsOBr4", "space_group": "C2/m", "property": "optical response and colour of a metal", "method": {"name": "r²SCAN+rVV10", "program": "dft", "known_error": "In our tests on 21 metals, its reflectance near 633 nm missed the measured one by 4 percentage points in the median, but by 19 to 28 in copper, TiN and AuAl₂, and in an earlier test by 38 in VN."}, "notes": ["The spectrum is that of independent particles, without local fields or spin–orbit coupling. The free electrons' damping isn't calculated, but taken as 0.1 eV. The transitions between bands are smeared by 0.1 eV, and their lifetimes, which would smooth peaks and dips, are left out.", "A reflectance is a flat surface's at normal incidence, and the colour is that of its mirror reflection in daylight. They and ε are means over polarisations. The film is free-standing and has that mean ε, and the sunlight is AM1.5G. The sphere is far smaller than the wavelength, and a value for a range is a mean over photon energy. The dip is the lowest clear local minimum from 390 to 750 nm, and its place is only rough.", "Local fields would change ε most for light polarised perpendicular to its layers.", "The lowest plasmon is taken as the first energy at which ε₁ rises through zero with an ε₂ under 2, or under 5 if that zero is sharp. The strongest peak of energy loss can lie far higher."], "values": {"unscreened_plasma_energy_of_free_electrons_eV": 2.29, "least_unscreened_plasma_energy_over_polarisations_eV": 0.87, "polarisation_of_plasmon_and_onset": "in the direction in which the crystal conducts best", "lowest_plasmon_eV": 2.94, "interband_onset_eV": null, "width_of_clear_window_above_plasmon_eV": 0.0, "reflectance_percent": {"450 nm": 23, "550 nm": 26, "633 nm": 27, "650 nm": 27}, "permittivity_at_633_nm": {"ε1": 1.9, "ε2": 3.0}, "dip_in_reflectance": {"wavelength_nm": 400, "reflectance_percent": 16}, "interband_ε2": {"0.5 eV": 34, "0.75 eV": 12, "1 eV": 4.8, "1.25 eV": 3.1, "1.5 eV": 3.9, "2 eV": 2.8, "3 eV": 1.1, "5 eV": 5.9}, "colour_CIELAB": {"L*": 58, "a*": -1, "b*": 6, "C*": 6}, "sunlight_absorbed_by_an_opaque_piece_percent": 67, "daylight_through_a_10_nm_film_percent": 76, "width_of_hyperbolic_range_eV": 0.65, "absorption_of_a_small_sphere_in_water_um2_per_um3": {"400 to 700 nm": 19, "700 to 1350 nm": 11}, "mean_interband_ε2_from_800_to_2500_nm": 8.9}, "structure": {"cell": {"a": 12.767, "b": 3.702, "c": 7.589, "beta": 108.07}, "sites": [["Tl", "2a", 0, 0, 0], ["Os", "2d", 0, 0.5, 0.5], ["O", "2c", 0, 0, 0.5], ["Br", "4i", 0.353, 0, 0.1899], ["Br", "4i", 0.3591, 0, 0.6661]], "relaxed_in": "r²SCAN+rVV10", "starting_structure": "a calculated one, made by putting other elements into a structure from the Materials Project or the Crystallography Open Database and relaxing it with the learned potential PET-OMat"}, "ground_state": {"method": "r²SCAN+rVV10", "program": "dft", "energy_above_hull_meV_per_atom": 0, "magnetic_order": "none"}, "notes_on_the_results": {"notes": ["The free electrons' plasma energy is 2.29 eV (3.5 along b, 1.6 along c and 0.9 perpendicular to the bc plane). The plasmon is given for light polarised in the direction in which the crystal conducts best. With the transitions between bands, the lowest plasmon lies at 2.94 eV, where that polarisation's ε₁ rises through zero and ε₂, with the free electrons' part, is 1.3.", "Up to 8 eV, the mean ε₂ of the transitions between bands has local peaks of 4.5 at 3.8 eV and 7.2 at 6.1 eV. For light polarised in the direction in which the crystal conducts best, the ε₂ of the transitions between bands is already over 1 at 0.3 eV, the lowest energy that is looked at, so no onset is given. But it falls under 1 higher up. Counting only energies below 5 eV, it stays there longest from 3.13 eV, and that stretch ends at 3.65 eV. It is over 1 at the plasmon, so no clear window, in which it would stay under 1, opens there.", "At 633 nm, by axis, ε is −3.1 + 4.7i along b, 4.3 + 1.7i at 7° from c and 4.6 + 2.5i nearly perpendicular to the bc plane. Depending on the polarisation, the reflectance runs from 14 to 49%, a contrast of 35 points.", "Between 0.5 and 5 eV, a small sphere of it in water absorbs with its most prominent peak at 2.45 eV, where its cross-section for each volume is 25 μm² per μm³ and ε is −1.7 + 3.1i for the polarisation that absorbs most. The sphere's plasmon needs ε₁ near −3.5 and a small ε₂.", "From 0.82 eV to 1.47 eV the crystal is hyperbolic: ε₁ is negative for one polarisation and positive for another, and in both larger in size than ε₂. The loss matters least at 1.12 eV, where ε is −17 + 6.6i along b and 6.9 + 1.3i nearly perpendicular to the bc plane. Its lower end is set by the positive ε₁, and just beyond it ε is 2.6 + 2.7i nearly perpendicular to the bc plane. Its upper end is set by the negative ε₁, and just beyond it ε is −5.4 + 5.4i along b."]}, "run_times": {"this_property": ["r²SCAN+rVV10 single point with independent-particle optics (7 atoms, 441 k-points, 86 bands, k·p interpolation between the k-points): 36 s on 16 vCPUs (Intel Xeon)."]}}